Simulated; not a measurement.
{"formula": "CsTbCdTe3", "space_group": "Cmcm", "property": "infrared spectrum", "method": {"name": "r²SCAN+rVV10, from the harmonic vibrations at Γ and the Born charges, with the response to a field in r²SCAN", "program": "our DFT code", "known_error": "In our tests of r²SCAN on 200 measured infrared and Raman lines of 41 crystals, half of the frequencies were within 1.6% and nine in ten within 7%, soft ones worst, but no intensity was compared with a measurement; none of those tests used our PAW files with 4f in the core."}, "notes": ["By symmetry, the optical modes are 5Ag + 4B1g + B2g + 5B3g, seen in Raman spectra alone; 6B1u + 6B2u + 4B3u, seen in infrared spectra alone; and 2Au, seen in neither.", "Only a few kinds of bond are examined in naming a mode's motion, so it may also stretch others.", "The lines are at their harmonic, transverse frequencies. Stability away from Γ wasn't calculated. Intensities are areas, averaged over directions and for a mole of the formula as it's written. A relative one has the largest as 100, and is null where symmetry forbids the line. Brackets give the direction of the field that is absorbed. Only the main shares of the kinetic energy are given.", "The values leave out spin–orbit coupling.", "The remaining notes are on the crystal's structure and ground state.", "Tb is calculated as trivalent, with its 4f electrons held in the core, so their moment and levels are left out. Its PAW file is pslibrary's, regenerated with an added f projector that was set by agreement with VASP.", "The gap in r²SCAN+rVV10 is typically 20 to 30% too narrow, by our tests.", "With spin–orbit coupling a gap in r²SCAN+rVV10 is usually too narrow, so it needn't be nearer the real one than the gap without.", "The ground state's values with spin–orbit coupling are our DFT code's without it, plus the changes that VASP finds in r²SCAN, since our DFT code can't add it with our PAW files that hold 4f electrons in the core."], "caution": "Some of these results are doubtful; see the notes after them.", "structure": {"cell": {"a": 4.502, "b": 16.719, "c": 11.79}, "sites": [["Cs", "4c", 0, 0.2516, 0.25], ["Tb", "4a", 0, 0, 0], ["Cd", "4c", 0, 0.541, 0.25], ["Te", "4c", 0, 0.9357, 0.25], ["Te", "8f", 0, 0.3748, 0.5459]], "relaxed_in": "r²SCAN+rVV10", "starting_structure": "a measured one from the Crystallography Open Database"}, "values": {"infrared_active_lines": 16, "strongest_line_cm-1": 107, "its_intensity_km_per_mol": 265, "total_intensity_km_per_mol": 747, "highest_polar_longitudinal_frequency_cm-1": 173, "lines": [{"frequency_cm-1": 29, "symmetry": "B1u (∥ c)", "relative_intensity": 0, "raman_active": false, "kinetic_energy": "Te 42%, Tb 30%, Cs 27%"}, {"frequency_cm-1": 38, "symmetry": "Au", "relative_intensity": null, "raman_active": false, "kinetic_energy": "Te 56%, Tb 44%"}, {"frequency_cm-1": 39, "symmetry": "Ag", "relative_intensity": null, "raman_active": true, "kinetic_energy": "Te 40%, Cd 35%, Cs 25%"}, {"frequency_cm-1": 40, "symmetry": "B1g", "relative_intensity": null, "raman_active": true, "kinetic_energy": "Cs 49%, Cd 26%, Te 25%"}, {"frequency_cm-1": 47, "symmetry": "B3g", "relative_intensity": null, "raman_active": true, "kinetic_energy": "Cs 96%"}, {"frequency_cm-1": 51, "symmetry": "B3u (∥ a)", "relative_intensity": 0, "raman_active": false, "kinetic_energy": "Te 33%, Cs 25%, Tb 25%"}, {"frequency_cm-1": 55, "symmetry": "B1u (∥ c)", "relative_intensity": 2, "raman_active": false, "kinetic_energy": "Cs 51%, Te 28%, Tb 20%"}, {"frequency_cm-1": 56, "symmetry": "B2u (∥ b)", "relative_intensity": 1, "raman_active": false, "kinetic_energy": "Te 49%, Cd 26%, Tb 20%"}, {"frequency_cm-1": 56, "symmetry": "B3u (∥ a)", "relative_intensity": 0, "raman_active": false, "kinetic_energy": "Cs 57%, Cd 27%, Te 16%"}, {"frequency_cm-1": 56, "symmetry": "B1g", "relative_intensity": null, "raman_active": true, "kinetic_energy": "Cs 47%, Cd 33%, Te 20%"}, {"frequency_cm-1": 58, "symmetry": "B3g", "relative_intensity": null, "raman_active": true, "kinetic_energy": "Te 60%, Cd 39%"}, {"frequency_cm-1": 64, "symmetry": "Ag", "relative_intensity": null, "raman_active": true, "kinetic_energy": "Cs 72%, Te 18%"}, {"frequency_cm-1": 67, "symmetry": "B1u (∥ c)", "relative_intensity": 11, "raman_active": false, "kinetic_energy": "Te 39%, Tb 33%, Cd 24%"}, {"frequency_cm-1": 69, "symmetry": "B2u (∥ b)", "relative_intensity": 12, "raman_active": false, "kinetic_energy": "Cs 78%"}, {"frequency_cm-1": 86, "symmetry": "B2g", "relative_intensity": null, "raman_active": true, "kinetic_energy": "Te 100%"}, {"frequency_cm-1": 88, "symmetry": "B1g", "relative_intensity": null, "raman_active": true, "kinetic_energy": "Te 96%"}, {"frequency_cm-1": 93, "symmetry": "B2u (∥ b)", "relative_intensity": 0, "raman_active": false, "kinetic_energy": "Tb 77%"}, {"frequency_cm-1": 96, "symmetry": "Au", "relative_intensity": null, "raman_active": false, "kinetic_energy": "Tb 56%, Te 44%"}, {"frequency_cm-1": 97, "symmetry": "B3u (∥ a)", "relative_intensity": 100, "raman_active": false, "kinetic_energy": "Tb 55%, Te 44%"}, {"frequency_cm-1": 99, "symmetry": "B3g", "relative_intensity": null, "raman_active": true, "kinetic_energy": "Te 94%"}, {"frequency_cm-1": 107, "symmetry": "B1u (∥ c)", "relative_intensity": 100, "raman_active": false, "kinetic_energy": "Te 52%, Tb 37%"}, {"frequency_cm-1": 108, "symmetry": "Ag", "relative_intensity": null, "raman_active": true, "kinetic_energy": "Te 96%"}, {"frequency_cm-1": 122, "symmetry": "B2u (∥ b)", "relative_intensity": 1, "raman_active": false, "kinetic_energy": "Te 97%"}, {"frequency_cm-1": 122, "symmetry": "B1u (∥ c)", "relative_intensity": 0, "raman_active": false, "kinetic_energy": "Tb 49%, Te 48%"}, {"frequency_cm-1": 123, "symmetry": "B3g", "relative_intensity": null, "raman_active": true, "kinetic_energy": "Te 98%"}, {"frequency_cm-1": 127, "symmetry": "Ag", "relative_intensity": null, "raman_active": true, "kinetic_energy": "Te 94%"}, {"frequency_cm-1": 129, "symmetry": "B1g", "relative_intensity": null, "raman_active": true, "kinetic_energy": "Te 59%, Cd 41%", "motion": "stretches Cd–Te"}, {"frequency_cm-1": 130, "symmetry": "B3u (∥ a)", "relative_intensity": 20, "raman_active": false, "kinetic_energy": "Te 58%, Cd 42%", "motion": "stretches Cd–Te"}, {"frequency_cm-1": 132, "symmetry": "B2u (∥ b)", "relative_intensity": 8, "raman_active": false, "kinetic_energy": "Tb 59%, Te 38%"}, {"frequency_cm-1": 142, "symmetry": "Ag", "relative_intensity": null, "raman_active": true, "kinetic_energy": "Te 52%, Cd 47%", "motion": "stretches Cd–Te"}, {"frequency_cm-1": 163, "symmetry": "B2u (∥ b)", "relative_intensity": 16, "raman_active": false, "kinetic_energy": "Te 43%, Cd 36%, Tb 20%", "motion": "stretches Cd–Te"}, {"frequency_cm-1": 165, "symmetry": "B3g", "relative_intensity": null, "raman_active": true, "kinetic_energy": "Cd 56%, Te 44%", "motion": "stretches Cd–Te"}, {"frequency_cm-1": 168, "symmetry": "B1u (∥ c)", "relative_intensity": 10, "raman_active": false, "kinetic_energy": "Cd 48%, Te 42%", "motion": "stretches Cd–Te"}]}, "ground_state": {"method": "r²SCAN+rVV10", "program": "our DFT code", "energy_above_hull_meV_per_atom": 0, "magnetic_order_without_4f_moments": "none"}, "notes_on_the_results": {"notes": ["The second strongest line, at 97 cm⁻¹, is 100% as strong as the strongest, so a small error could make them change places.", "The Born charges, as means over directions and each element's atoms, are 1.42 for Cs, 3.60 for Tb, 1.56 for Cd and −2.20 for Te. A line's dipole needn't follow from the mean Born charges, since their principal values run from 1.09 to 1.87 for Cs, from 1.70 to 4.64 for Tb, from 0.82 to 1.98 for Cd and from −3.29 to −1.19 for Te.", "The remaining notes are on the crystal's structure and ground state.", "The ground state's band edges weren't searched for again with spin–orbit coupling, so its gap with that may be too wide."]}, "run_times": {"this_property": ["Our DFT code, r²SCAN+rVV10 finite-difference Γ-point phonons with their ground state (12 atoms, 48 k-points): 6.2 min on 16 vCPUs (AMD EPYC).", "Our DFT code, r²SCAN DFPT permittivity and Born charges with their ground state (12 atoms, 48 k-points, 256-point k-mesh for the field's response in a reduced basis): 5.3 min on 16 vCPUs (AMD EPYC).", "Together these used 3.1 vCPU-hours."]}}